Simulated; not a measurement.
{"formula": "CuInO2", "space_group": "R-3m", "property": "point defect", "of": {"defect": "Nd on In's site"}, "method": {"name": "HSE06 supercell at one k-point, with the atoms held where r²SCAN left them after a search in PBEsol, and corrected for its size, with the 4f electrons of Nd held in the core, as many as Nd³⁺ has", "program": "VASP 6.6.1, with our DFT code for the band gap and the permittivities, and pydefect 0.10.1 for the correction", "known_error": "This sort of defect wasn't checked systematically, but donors' levels deeper than 0.1 eV were 0.3 eV from measured ones on average, and anion vacancies' 0.5 eV; any level at which the 4f shell of Nd gains or loses an electron is missing, and so is any charge that needs one."}, "notes": ["Charges from +2 to −2 were calculated, in a supercell of 64 atoms whose images lie 9.6 Å apart. There, at one mean-value k-point, away from Γ, VASP relaxed twelve defect structures with PBEsol, and then, with r²SCAN, the best at each charge that the defect held. A relaxation stops, often at its first step in the second functional, once it is predicted to gain under 4 meV more in the first or 8 meV in the second, and that gain is counted. One that runs out of steps may have up to 50 meV left. The size correction (after Kumagai and Oba) uses a static permittivity of 6.7 to 9.0 by axis.", "VASP then ran HSE06 on one of the defect's structures and on the perfect cell, with the atoms held. Those are the states that were stable in r²SCAN or might become so, and the hybrid hasn't tested any other charge. The valence-band top is the perfect cell's highest level, moved by r²SCAN's step from its k-point to the true top, and the gap of 1.7 eV is HSE06's by our DFT code.", "The 4f electrons of Nd are held in the core, so any band edge, level or trapping that they would bring is left out.", "An electron that might trap itself beside it wasn't sought. Only the nearest neighbours are listed, so longer bonds may be left out.", "The remaining notes are on the crystal's structure and ground state.", "r²SCAN binds monovalent Cu in oxides too weakly against divalent Cu and the metal, by about 0.1 eV for each Cu atom in our test against measurement. So it makes Cu₂O unstable against CuO and Cu, though the real one is stable.", "r²SCAN puts Cu's and Ag's filled d levels too high, so such a compound's gap is typically 0.8 to 1.5 eV too narrow, and can close."], "structure": {"cell": {"a": 3.307, "c": 17.318}, "sites": [["Cu", "3a", 0, 0, 0], ["In", "3b", 0, 0, 0.5], ["O", "6c", 0, 0, 0.1056]], "relaxed_in": "r²SCAN", "starting_structure": "a measured one from the Crystallography Open Database"}, "values": {"host_band_gap_eV": 1.69, "stable_charges": [0], "transition_levels": []}, "ground_state": {"method": "r²SCAN", "program": "our DFT code", "energy_above_hull_meV_per_atom": 21, "magnetic_order": "none"}, "notes_on_the_results": {"notes": ["The defect is neutral at every Fermi level, with no level found in the gap. No positive state was found to be stable in the gap. No negative state was found to be stable in the gap.", "Counting from the valence-band top, the study from r²SCAN's energies, in the same gap, has no level in the gap.", "At a charge of 0, it has 6 O at 2.36 Å, where In had 6 O at 2.18 Å."]}, "run_times": {"this_property": ["Our DFT code, r²SCAN single point (4 atoms, 196 k-points): 5 s on 4 vCPUs (AMD EPYC).", "Our DFT code, HSE06 single point with band energies (4 atoms, 256 k-points, bands at 2 k-points): 20 s on 16 vCPUs (AMD EPYC).", "Our DFT code, r²SCAN single point with band energies (4 atoms, 432 k-points, bands at 4 k-points): 5 s on 4 vCPUs (AMD EPYC).", "Our DFT code, r²SCAN DFPT Γ-point phonons, permittivity and Born charges with their ground state (4 atoms, 500 k-points, further k-points of its own for the field's response): 23 s on 16 vCPUs (AMD EPYC).", "pydefect, finite-size charge corrections, 11 runs: 2 to 3 s each on 4 vCPUs (AMD EPYC), summing to 23 s.", "Its runs, timed or not, include those on the perfect crystal, and the semilocal search for the defect's structures."]}}